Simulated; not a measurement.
{"formula": "LiBaZr2F11", "space_group": "I4/m", "property": "phonon spectrum", "method": {"name": "harmonic phonons by finite displacements in r²SCAN", "program": "The DFT code for the forces and phonopy 4.13 for the interpolation, with our own scripts for the force constants and sums", "known_error": "In our tests of r²SCAN on insulators without moments, the highest optical frequency at Γ, without any longitudinal shift, was typically 1.3% from the measured one (91 crystals) and the entropy at 298 K 1.2% (62), with nine in ten within about 6 and 4%, but one soft polar mode was 30% too low."}, "notes": ["The force constants are from frozen waves at 4 distinct wavevectors, on a superlattice that is at least 16 Å across.", "The LO–TO splitting is from Born charges and ε∞ found by perturbation theory with r²SCAN.", "The optical frequencies at Γ are without the shift of the longitudinal modes.", "The sums over the modes are given whether or not the crystal survives to each temperature, and leave out anharmonicity and thermal expansion.", "An instability between the calculated wavevectors could be missed, as could a weak one to a uniform strain.", "The Debye temperature is that of a Debye spectrum with the same mean frequency, and can lie far from the usual one, which rests on the sound waves.", "The dispersion's lines are in the reciprocal axes of the conventional cell, and run from Γ up to the wave that doubles the primitive cell. A point with * is interpolated, which is least sure for the lowest branches, and can make a real mode imaginary. At ζ = 0 the longitudinal modes have their shift for that direction.", "Wavevectors q are in the reciprocal axes of the conventional cell.", "The remaining notes are on the crystal's structure and ground state.", "The gap of a halide in r²SCAN is typically 25 to 35% too narrow, by our tests."], "values": {"has_imaginary_modes": false, "highest_frequency_cm-1": 620, "optical_frequencies_at_gamma_cm-1": [65, 69, 69, 89, 89, 90, 98, 101, 101, 110, 115, 117, 138, 138, 147, 148, 148, 149, 149, 162, 187, 187, 193, 196, 196, 203, 203, 210, 210, 220, 231, 231, 233, 233, 242, 252, 256, 258, 265, 265, 267, 267, 270, 274, 276, 287, 289, 289, 303, 311, 311, 326, 333, 347, 348, 358, 358, 364, 364, 372, 378, 378, 390, 390, 391, 391, 396, 402, 414, 414, 415, 440, 444, 446, 459, 459, 466, 469, 475, 479, 479, 502, 502, 550, 572, 586, 586], "highest_longitudinal_frequency_at_gamma_cm-1": 619, "frequencies_at_zone_boundary_cm-1": {"q = (0, 0, 1)": [46, 46, 72, 72, 82, 84, 89, 89, 97, 97, 97, 105, 111, 113, 118, 132, 138, 138, 138, 144, 147, 147, 161, 196, 196, 197, 197, 203, 206, 207, 212, 212, 214, 214, 230, 230, 233, 239, 248, 259, 261, 262, 262, 263, 266, 275, 275, 275, 298, 307, 307, 319, 323, 323, 323, 336, 339, 346, 358, 359, 359, 363, 368, 368, 375, 379, 393, 393, 406, 406, 412, 415, 417, 417, 445, 450, 450, 453, 457, 457, 460, 476, 490, 502, 502, 562, 566, 568, 589, 589], "q = (1/2, 0, 1/2)": [53, 58, 63, 65, 66, 73, 84, 90, 94, 102, 105, 108, 115, 118, 118, 122, 127, 134, 138, 148, 151, 163, 176, 178, 181, 184, 190, 200, 206, 207, 212, 215, 220, 224, 228, 231, 239, 242, 253, 254, 260, 260, 265, 266, 270, 275, 281, 292, 295, 300, 307, 310, 316, 327, 330, 332, 338, 340, 344, 361, 365, 369, 374, 375, 379, 380, 392, 396, 398, 411, 413, 415, 417, 421, 430, 438, 449, 454, 454, 461, 474, 477, 494, 501, 507, 551, 563, 564, 589, 606], "q = (1/2, 1/2, 0)": [56, 64, 64, 69, 78, 80, 84, 84, 87, 90, 109, 111, 115, 116, 118, 119, 124, 134, 138, 154, 155, 166, 171, 176, 178, 187, 188, 189, 198, 206, 213, 219, 219, 219, 224, 231, 242, 246, 255, 257, 257, 260, 265, 266, 267, 278, 281, 293, 305, 310, 310, 312, 321, 323, 324, 333, 340, 345, 347, 347, 365, 372, 374, 375, 376, 384, 387, 395, 398, 401, 410, 417, 417, 437, 440, 444, 448, 450, 452, 456, 476, 479, 486, 500, 503, 550, 560, 565, 584, 620]}, "dispersion_cm-1": {"(ζ, 0, 0)": {"ζ = 0": [0, 0, 0, 65, 69, 69, 89, 90, 98, 101, 101, 103, 110, 115, 117, 138, 138, 147, 148, 148, 149, 151, 162, 187, 189, 193, 196, 196, 203, 203, 210, 214, 220, 231, 233, 233, 243, 252, 256, 257, 258, 265, 267, 267, 270, 274, 276, 287, 289, 289, 295, 303, 311, 312, 326, 333, 347, 348, 358, 364, 364, 372, 378, 378, 378, 390, 390, 391, 396, 398, 402, 414, 415, 440, 444, 446, 447, 459, 466, 468, 469, 475, 479, 479, 502, 550, 561, 572, 586, 619], "ζ = 1/2*": [46, 54, 66, 68, 69, 70, 81, 88, 93, 97, 101, 104, 113, 116, 120, 121, 134, 135, 140, 151, 152, 163, 171, 178, 184, 187, 189, 202, 202, 209, 212, 213, 221, 224, 230, 231, 239, 244, 251, 258, 259, 260, 264, 266, 267, 278, 280, 289, 299, 301, 311, 314, 315, 322, 327, 332, 340, 341, 344, 360, 363, 372, 374, 378, 380, 383, 391, 393, 400, 401, 408, 415, 418, 433, 439, 441, 451, 453, 458, 465, 467, 468, 477, 501, 526, 543, 561, 565, 589, 612], "ζ = 1": [46, 46, 72, 72, 82, 84, 89, 89, 97, 97, 97, 105, 111, 113, 118, 132, 138, 138, 138, 144, 147, 147, 161, 196, 196, 197, 197, 203, 206, 207, 212, 212, 214, 214, 230, 230, 233, 239, 248, 259, 261, 262, 262, 263, 266, 275, 275, 275, 298, 307, 307, 319, 323, 323, 323, 336, 339, 346, 358, 359, 359, 363, 368, 368, 375, 379, 393, 393, 406, 406, 412, 415, 417, 417, 445, 450, 450, 453, 457, 457, 460, 476, 490, 502, 502, 562, 566, 568, 589, 589]}, "(ζ, ζ, 0)": {"ζ = 0": [0, 0, 0, 65, 69, 69, 89, 90, 98, 101, 101, 103, 110, 115, 117, 138, 138, 147, 148, 148, 149, 151, 162, 187, 189, 193, 196, 196, 203, 203, 210, 214, 220, 231, 233, 233, 243, 252, 256, 257, 258, 265, 267, 267, 270, 274, 276, 287, 289, 289, 295, 303, 311, 312, 326, 333, 347, 348, 358, 364, 364, 372, 378, 378, 378, 390, 390, 391, 396, 398, 402, 414, 415, 440, 444, 446, 447, 459, 466, 468, 469, 475, 479, 479, 502, 550, 561, 572, 586, 619], "ζ = 1/4*": [33, 39, 61, 71, 71, 76, 76, 90, 92, 94, 95, 103, 114, 118, 119, 131, 133, 137, 140, 150, 152, 167, 170, 180, 183, 187, 188, 189, 202, 204, 215, 218, 224, 229, 230, 236, 239, 241, 251, 257, 260, 261, 262, 268, 272, 276, 288, 288, 291, 298, 305, 306, 313, 324, 328, 331, 342, 346, 353, 358, 360, 368, 377, 378, 383, 386, 391, 394, 398, 399, 399, 416, 420, 436, 441, 444, 448, 454, 458, 459, 468, 476, 492, 494, 497, 548, 561, 570, 585, 620], "ζ = 1/2": [56, 64, 64, 69, 78, 80, 84, 84, 87, 90, 109, 111, 115, 116, 118, 119, 124, 134, 138, 154, 155, 166, 171, 176, 178, 187, 188, 189, 198, 206, 213, 219, 219, 219, 224, 231, 242, 246, 255, 257, 257, 260, 265, 266, 267, 278, 281, 293, 305, 310, 310, 312, 321, 323, 324, 333, 340, 345, 347, 347, 365, 372, 374, 375, 376, 384, 387, 395, 398, 401, 410, 417, 417, 437, 440, 444, 448, 450, 452, 456, 476, 479, 486, 500, 503, 550, 560, 565, 584, 620]}, "(0, 0, ζ)": {"ζ = 0": [0, 0, 0, 65, 69, 69, 89, 89, 90, 101, 101, 110, 115, 117, 124, 138, 138, 147, 148, 148, 149, 149, 163, 187, 187, 193, 196, 196, 203, 203, 210, 210, 220, 231, 231, 233, 233, 243, 252, 258, 262, 265, 265, 267, 267, 270, 274, 276, 289, 289, 303, 311, 311, 322, 326, 333, 347, 350, 358, 358, 364, 364, 378, 378, 381, 390, 390, 391, 391, 396, 402, 414, 414, 415, 440, 447, 459, 459, 466, 469, 475, 479, 479, 502, 502, 550, 567, 572, 586, 586], "ζ = 1/2*": [32, 32, 67, 70, 70, 78, 87, 90, 90, 103, 103, 103, 112, 118, 127, 130, 134, 134, 144, 147, 151, 151, 159, 186, 186, 198, 201, 202, 202, 205, 210, 210, 223, 223, 227, 232, 232, 241, 250, 260, 261, 262, 262, 265, 268, 273, 273, 276, 298, 298, 299, 315, 315, 322, 327, 333, 342, 353, 356, 358, 358, 367, 373, 373, 378, 386, 391, 391, 406, 406, 407, 418, 418, 419, 430, 442, 442, 456, 462, 473, 473, 478, 480, 503, 503, 558, 565, 569, 588, 588], "ζ = 1": [46, 46, 72, 72, 82, 84, 89, 89, 97, 97, 97, 105, 111, 113, 118, 132, 138, 138, 138, 144, 147, 147, 161, 196, 196, 197, 197, 203, 206, 207, 212, 212, 214, 214, 230, 230, 233, 239, 248, 259, 261, 262, 262, 263, 266, 275, 275, 275, 298, 307, 307, 319, 323, 323, 323, 336, 339, 346, 358, 359, 359, 363, 368, 368, 375, 379, 393, 393, 406, 406, 412, 415, 417, 417, 445, 450, 450, 453, 457, 457, 460, 476, 490, 502, 502, 562, 566, 568, 589, 589]}}, "density_of_states": {"bin_width_cm-1": 40, "percent_of_modes": [0, 6, 10, 7, 7, 10, 11, 7, 8, 10, 7, 8, 3, 1, 3, 1]}, "mean_frequency_cm-1": 286, "mean_frequency_by_element_cm-1": {"Li": 342, "Ba": 86, "Zr": 250, "F": 305}, "debye_temperature_of_the_mean_frequency_K": 548, "widest_gap_cm-1": 12, "branch_groups": [{"branches": 88, "range_cm-1": [0, 572], "kinetic_energy_percent": {"F": 73, "Zr": 13}}, {"branches": 2, "range_cm-1": [584, 620], "kinetic_energy_percent": {"F": 92}}], "zero_point_energy_meV_per_atom": 53.1, "vibrational_free_energy_meV_per_atom": {"50 K": 53, "100 K": 51, "200 K": 40, "298 K": 20, "600 K": -80, "1000 K": -269}, "vibrational_entropy_J_per_K_mol_atoms": {"50 K": 1.8, "100 K": 6.1, "200 K": 15.5, "298 K": 23.2, "600 K": 39.0, "1000 K": 51.3}, "isochoric_heat_capacity_J_per_K_mol_atoms": {"50 K": 3.7, "100 K": 9.5, "200 K": 17.4, "298 K": 20.9, "600 K": 23.8, "1000 K": 24.5}, "isochoric_specific_heat_at_298_K_J_per_g_K": 0.584, "mean_on_site_force_constant_N_per_m": {"Li": 51, "Ba": 75, "Zr": 452, "F": 125}, "rms_displacement_along_one_axis_at_298_K_Å": {"Li": 0.129, "Ba": 0.101, "Zr": 0.074, "F": 0.109}, "rms_displacement_along_one_axis_at_0_K_Å": {"Li": 0.089, "Ba": 0.04, "Zr": 0.034, "F": 0.062}, "rms_displacement_by_axis_at_298_K_Å": {"Li": {"c": 0.131, "perpendicular to c": 0.128}, "Ba": {"c": 0.091, "perpendicular to c": 0.106}, "Zr": {"c": 0.079, "perpendicular to c": 0.072}, "F": {"c": 0.107, "perpendicular to c": 0.11}}}, "structure": {"cell": {"a": 8.182, "c": 11.259}, "sites": [["Li", "4d", 0, 0.5, 0.25], ["Ba", "4e", 0, 0, 0.1943], ["Zr", "8h", 0.2145, 0.3618, 0], ["F", "4c", 0, 0.5, 0], ["F", "8h", 0.118, 0.8116, 0], ["F", "16i", 0.0726, 0.2062, 0.3951], ["F", "16i", 0.1104, 0.3246, 0.1642]], "relaxed_in": "r²SCAN", "starting_structure": "a measured one from the Crystallography Open Database"}, "ground_state": {"method": "r²SCAN", "program": "dft", "energy_above_hull_meV_per_atom": 0, "magnetic_order": "none"}, "notes_on_the_results": {"notes": ["The zone's boundary is listed only where a wave doubles the cell. The softest mode there has 36% of its kinetic energy on F, 35% on Zr and 28% on Ba, and moves the atoms mostly perpendicular to c."]}, "run_times": {"this_property": ["r²SCAN single point (30 atoms, 32 k-points): 26 s on 4 vCPUs (AMD EPYC).", "r²SCAN single point, 114 runs: from 6 s (30 atoms, 32 k-points) to 25 s (60 atoms, 16 k-points) on 16 vCPUs, summing to 28 min.", "r²SCAN DFPT permittivity and Born charges with their ground state (30 atoms, 3×3×3 k-mesh, further k-points of its own for the field's response): 14 s on 16 vCPUs (AMD EPYC).", "phonopy, phonon spectrum and thermal properties from given force constants (30 atoms): 14 s on 4 vCPUs (AMD EPYC).", "phonopy, phonon density of states from given force constants (30 atoms): 7 s on 4 vCPUs (AMD EPYC).", "phonopy, phonon dispersion from given force constants (30 atoms): 1 s on 4 vCPUs (AMD EPYC).", "Together these used 7.6 vCPU-hours."]}}